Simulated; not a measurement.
{"series": "on hydroxylated monoclinic HfO₂(-111), with 2.3 terminal OH and 2.3 bridging OH per nm²: first a precursor of Si binds at O–H and loses Cl as HCl; and in this step the grafted group loses Cl as HCl to another O–H", "what_changes": "the rest of the precursor", "about": "These values are gathered from the members' own records, and the series may have further members that aren't given here. A pair of members is compared in the methods that have both. The methods disagree on it if two put it in opposite orders, each by more than any stated margin, and it's otherwise too close to tell if one is within that margin. Signs are counted likewise. A percentage is null where the mean size is within the margin. Agreement between methods doesn't show that they're right.", "quantities": [{"quantity": "the largest rise on the whole way from the reactants to the products, any desorption included, in eV", "methods_and_checks": ["Plane-wave PAW DFT on slabs in VASP 6.6.1, with no zero-point terms. A learned potential proposed the structures, r²SCAN+rVV10 converged them, and any other method is a single point on those. This sort of step missed our check against measurements. Against 4 measured apparent activation energies, of silanes with silica's OH and of water with Al–CH₃, with zero-point terms added, r²SCAN+rVV10 was off by 0.27 eV on average (31% of their mean size), and too low in 2. On the same structures the error was 0.26 eV (30%) in HSE06-D3(BJ), 0.28 eV (33%) in rev-vdW-DF2, 0.48 eV (56%) in RPBE. Of 5 differences over 0.3 eV between those cases, r²SCAN+rVV10 had the right sign in 3, and was off by 0.45 eV (55%) on average. One reference was measured in supercritical CO₂, and one is our slope through two measured rates. No barrier of a metal precursor, or on a nitride, was checked. As a rough test of energies, one molecule's ligand exchanges in r²SCAN+rVV10 released this share of a whole cycle's measured heat, which includes the film's condensation: 72% for Al₂O₃. These checks, and any counts of repeated searches, are from calculations in our DFT code, another code. On our DFT code's structures for 81 cases, VASP's barriers and energies differed from that code's by a mean 0.016 eV in r²SCAN+rVV10 (1.4% of their mean size), by 0.009 eV or less in HSE06-D3(BJ) and RPBE (under 1%), and by 0.031 eV in rev-vdW-DF2 (3%). In the 38 quickest of 64 cases that were repeated whole, r²SCAN+rVV10's values differed by a median 0.013 eV (1%). But three of those searches ended with another path or site, and had values up to fourfold, or 1.5 eV, apart. RPBE has no dispersion term, so can put a state that dispersion binds, as it does a large adsorbed molecule, far too high. The methods' agreement is therefore also counted without it."], "members": [{"member": "SiCl₄", "note": "Its own record lists a doubt. Its largest rise ends at a product far above its lowest.", "r²SCAN+rVV10": 1.64, "HSE06-D3(BJ)": 1.67, "rev-vdW-DF2": 1.42, "RPBE": 0.86}, {"member": "Si₂Cl₆", "note": "Its own record lists a doubt. A ligand on its prepared surface had gained or lost an atom.", "r²SCAN+rVV10": 1.31, "HSE06-D3(BJ)": 1.34, "rev-vdW-DF2": 1.16, "RPBE": 0.96}], "agreement": {"margin": 0.03, "all methods but RPBE": {"on_each_member's_sign": {"agree": 2, "disagree": 0}, "on_each_pair's_order": {"agree": 1, "disagree": 0}}, "all methods": {"on_each_member's_sign": {"agree": 2, "disagree": 0}, "on_each_pair's_order": {"agree": 0, "disagree": 1}}, "HSE06-D3(BJ) against r²SCAN+rVV10": {"on_each_member's_sign": {"agree": 2, "disagree": 0}, "on_each_pair's_order": {"agree": 1, "disagree": 0}, "mean_difference": 0.03, "mean_absolute_difference_as_percent_of_the_mean_size": 2.0, "mean_absolute_difference_in_changes_between_members_as_percent_of_their_mean_size": 0.0}, "rev-vdW-DF2 against r²SCAN+rVV10": {"on_each_member's_sign": {"agree": 2, "disagree": 0}, "on_each_pair's_order": {"agree": 1, "disagree": 0}, "mean_difference": -0.185, "mean_absolute_difference_as_percent_of_the_mean_size": 12.5, "mean_absolute_difference_in_changes_between_members_as_percent_of_their_mean_size": 21.2}, "RPBE against r²SCAN+rVV10": {"on_each_member's_sign": {"agree": 2, "disagree": 0}, "on_each_pair's_order": {"agree": 0, "disagree": 1}, "mean_difference": -0.565, "mean_absolute_difference_as_percent_of_the_mean_size": 38.3, "mean_absolute_difference_in_changes_between_members_as_percent_of_their_mean_size": 130.3}}}, {"quantity": "the reaction energy, in eV", "methods_and_checks": ["Plane-wave PAW DFT on slabs in VASP 6.6.1, with no zero-point terms. A learned potential proposed the structures, r²SCAN+rVV10 converged them, and any other method is a single point on those. This sort of step missed our check against measurements. Against 4 measured apparent activation energies, of silanes with silica's OH and of water with Al–CH₃, with zero-point terms added, r²SCAN+rVV10 was off by 0.27 eV on average (31% of their mean size), and too low in 2. On the same structures the error was 0.26 eV (30%) in HSE06-D3(BJ), 0.28 eV (33%) in rev-vdW-DF2, 0.48 eV (56%) in RPBE. Of 5 differences over 0.3 eV between those cases, r²SCAN+rVV10 had the right sign in 3, and was off by 0.45 eV (55%) on average. One reference was measured in supercritical CO₂, and one is our slope through two measured rates. No barrier of a metal precursor, or on a nitride, was checked. As a rough test of energies, one molecule's ligand exchanges in r²SCAN+rVV10 released this share of a whole cycle's measured heat, which includes the film's condensation: 72% for Al₂O₃. These checks, and any counts of repeated searches, are from calculations in our DFT code, another code. On our DFT code's structures for 81 cases, VASP's barriers and energies differed from that code's by a mean 0.016 eV in r²SCAN+rVV10 (1.4% of their mean size), by 0.009 eV or less in HSE06-D3(BJ) and RPBE (under 1%), and by 0.031 eV in rev-vdW-DF2 (3%). In the 38 quickest of 64 cases that were repeated whole, r²SCAN+rVV10's values differed by a median 0.013 eV (1%). But three of those searches ended with another path or site, and had values up to fourfold, or 1.5 eV, apart. RPBE has no dispersion term, so can put a state that dispersion binds, as it does a large adsorbed molecule, far too high. The methods' agreement is therefore also counted without it."], "members": [{"member": "SiCl₄", "note": "Its own record lists a doubt. Its largest rise ends at a product far above its lowest.", "r²SCAN+rVV10": 0.82, "HSE06-D3(BJ)": 0.84, "rev-vdW-DF2": 0.7, "RPBE": -0.06}, {"member": "Si₂Cl₆", "note": "Its own record lists a doubt. A ligand on its prepared surface had gained or lost an atom.", "r²SCAN+rVV10": 0.84, "HSE06-D3(BJ)": 0.79, "rev-vdW-DF2": 0.84, "RPBE": 0.57}], "agreement": {"margin": 0.03, "all methods but RPBE": {"on_each_member's_sign": {"agree": 2, "disagree": 0}, "on_each_pair's_order": {"agree": 0, "disagree": 1}}, "all methods": {"on_each_member's_sign": {"agree": 1, "disagree": 1}, "on_each_pair's_order": {"agree": 0, "disagree": 1}}, "HSE06-D3(BJ) against r²SCAN+rVV10": {"on_each_member's_sign": {"agree": 2, "disagree": 0}, "on_each_pair's_order": {"agree": 0, "disagree": 0, "too_close_to_tell": 1}, "mean_difference": -0.015, "mean_absolute_difference_as_percent_of_the_mean_size": 4.2, "mean_absolute_difference_in_changes_between_members_as_percent_of_their_mean_size": null}, "rev-vdW-DF2 against r²SCAN+rVV10": {"on_each_member's_sign": {"agree": 2, "disagree": 0}, "on_each_pair's_order": {"agree": 0, "disagree": 0, "too_close_to_tell": 1}, "mean_difference": -0.06, "mean_absolute_difference_as_percent_of_the_mean_size": 7.2, "mean_absolute_difference_in_changes_between_members_as_percent_of_their_mean_size": null}, "RPBE against r²SCAN+rVV10": {"on_each_member's_sign": {"agree": 1, "disagree": 1}, "on_each_pair's_order": {"agree": 0, "disagree": 0, "too_close_to_tell": 1}, "mean_difference": -0.575, "mean_absolute_difference_as_percent_of_the_mean_size": 69.3, "mean_absolute_difference_in_changes_between_members_as_percent_of_their_mean_size": null}}}]}